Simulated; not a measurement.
{"formula": "CaSn(PO4)2", "space_group": "C2/c", "property": "refractive index and optical absorption", "method": {"name": "r²SCAN by independent particles, moved to HSE06's gap, without excitons, local fields, phonons or spin–orbit coupling", "program": "dft", "known_error": "In our tests on 54 crystals with direct gaps over 1.2 eV, it missed the refractive index measured below the gap by 3% on average, while Abbe numbers were about a quarter too high, and absorption near the edge was often only half the measured."}, "notes": ["The remaining notes are on the crystal's structure and ground state.", "The gap in r²SCAN is typically 20 to 30% too narrow, by our tests."], "structure": {"cell": {"a": 16.221, "b": 5.248, "c": 7.98, "beta": 117.56}, "sites": [["Ca", "4e", 0, 0.6743, 0.25], ["Sn", "4c", 0.25, 0.25, 0], ["P", "8f", 0.1362, 0.2365, 0.2499], ["O", "8f", 0.0437, 0.275, 0.0801], ["O", "8f", 0.1358, 0.0199, 0.8494], ["O", "8f", 0.1515, 0.4622, 0.3896], ["O", "8f", 0.2223, 0.2283, 0.2181]], "relaxed_in": "r²SCAN", "starting_structure": "a guess, made by putting other elements into another crystal's structure, and relaxing or resizing it with learned potentials"}, "values": {"refractive_index_at_long_wavelengths": 1.66, "electronic_permittivity": 2.76, "refractive_index_at_589_nm": 1.68, "refractive_index_at_589_nm_by_polarisation": {"along b": 1.66, "at 15° from c": 1.67, "at 43° from a": 1.7}, "birefringence_at_long_wavelengths": 0.041, "birefringence_at_589_nm": 0.043, "abbe_number": 66, "onset_of_direct_absorption_at_1_per_μm_eV": 6.3, "onset_above_band_gap_eV": 0.67, "onset_of_direct_absorption_at_10_per_μm_eV": 6.99, "direct_absorption_at_589_nm_per_μm": 0, "efficiency_of_an_ideal_solar_cell_0.5_μm_thick_by_direct_absorption_percent": 0.0}, "ground_state": {"method": "r²SCAN", "program": "dft", "energy_above_hull_meV_per_atom": 1, "magnetic_order": "none"}, "notes_on_the_results": {"notes": ["Every transition is moved up by 1.17 eV, which makes the least direct gap 5.84 eV, as in HSE06. The band gap in HSE06 is 5.63 eV, and without phonons nothing is absorbed between the two.", "The transition across r²SCAN's least direct gap, at Γ, is weak: its Kane energy 2|p|²/m is 0.13 eV, as a mean over polarisations. The first transition at that point whose mean Kane energy is 1 eV or more lies 1.48 eV higher.", "Direct absorption that is under 1 per μm, but can still matter in a thick piece, begins at the least direct gap of 5.84 eV.", "Some polarisation reaches 1 per μm at 6.14 eV, and at 6.70 eV all of them do, a spread of 0.56 eV. The first polarisation lies along b and the last at 8° from a, 90° apart.", "Up to 13 eV, the mean ε₂, smoothed, has peaks of 1.2 at 7.3 eV, 1.2 at 8.2 eV, 2.2 at 9.8 eV and 3.7 at 12.0 eV.", "The onsets share the error of HSE06's gap. In our tests on crystals other than halides to which it gave 4 to 6 eV, HSE06 missed 14 measured band gaps by 0.4 eV on average, nearly always too narrow, and 28 edges of absorption by as much, either way."]}, "run_times": {"this_property": ["HSE06 single point with band energies (24 atoms, 30 k-points, bands at 4 k-points): 34 s on 16 vCPUs (AMD EPYC).", "r²SCAN single point with independent-particle optics, 2 runs (24 atoms, 60 k-points): 33 s (1 k-point for the optics, 54 empty bands) and 12 min (78 empty bands) on 4 vCPUs (AMD EPYC).", "Together these used 60 vCPU-minutes."]}}